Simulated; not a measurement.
{"fragment": "SiBrI2", "formula": "SiBrI2", "face": "NbSi₂(10-12)", "about": "Part of a network of reactions for the thermal atomic layer deposition of NbSi2 on itself. The slab was cut from the crystal at rev-vdW-DF2's lattice (a = 4.810, c = 6.607 Å), and is 7.6 Å thick, with its lowest 52% of atoms held and Si outermost. In rev-vdW-DF2 it had the lowest surface energy, by only 1 to 3%, of 24 endings of 6 low-index faces that aren't polar, each in its smallest cell, at chemical potentials midway between those of the film's equilibria with its two neighbouring solids. In rev-vdW-DF2's tests of this slab with Cl, CO and an adatom, a finer k-mesh than the energies' moved an energy of adsorption by up to 0.006 eV (0.5%), a wider cell (where the site was the same) by 0.01 eV (1.0%), and more held layers by 0.03 eV (2.5%), where the percentages are of those energies' mean size.", "method": "Plane-wave PAW DFT. rev-vdW-DF2 made the structures and vibrations, from starts that learned potentials proposed, and r²SCAN+rVV10, optB88-vdW and RPBE are single points on those structures. optB88-vdW is close kin to rev-vdW-DF2, so their agreement shows little, and RPBE has no dispersion, so it binds large fragments too weakly. A star marks what is adsorbed. Each fragment is alone in its cell on a clean face, where a film that grows is crowded and rough. Energies are electronic, with no zero-point energy unless they say so. The slab is Nb27Si60, with its lowest 45 atoms held, in a cell of 1.53 nm² by 25 Å, with a dipole correction. Its k-mesh is 2×2 shifted for structures and 3×3 shifted for energies, which are extrapolated from a Gaussian smearing of 0.2 eV. Each energy had a search for lower electronic states. rev-vdW-DF2's also tested for a magnet, and the other methods have spin only where it found one. Free molecules and solids were relaxed in rev-vdW-DF2 too, in cells and meshes of their own, and each method has one cutoff for them and the slab. Atoms count as bonded within 1.22 times the sum of their covalent radii plus 0.1 Å, and hollows of different stacking aren't told apart. Wavenumbers are with the slab held still, so by the reduced mass the stretch of a bond to one of its atoms is too low, by up to about half where that atom is much the lighter.", "search": "The learned potential PET-MAD relaxed 56 starts, which were made by docking it at random sites. It then tried 32 changes to the lowest. Another learned potential relaxed 96 more starts. DFT relaxed 5 of the proposed structures.", "known_errors": ["Against 9 binding energies of H, O and small molecules on Ru, Rh and Ir, derived from measurements, the mean absolute error was 0.33 eV (29% of the mean size) in rev-vdW-DF2, 0.49 (43%) in r²SCAN+rVV10, 0.33 (29%) in optB88-vdW and 0.29 (25%) in RPBE. In rev-vdW-DF2, all of them were too strong. RPBE's error is mostly that of NH₃ and two alkanes, which it binds too weakly or not at all. In rev-vdW-DF2, 7 differences between them of over 0.2 eV (0.61 on average) were 25% off, and 100% had the right sign. So rev-vdW-DF2 missed our pass mark (0.2 eV and 25%, with differences under 50% off and 85% right in sign). Trends between faces are barely tested. No measured case had a halogen, a precursor or a large ligand, or was on Mo or a compound.", "A random 75 early fragments were searched again, about three times as hard and from another seed. In rev-vdW-DF2 that found a state over 0.1 eV lower (3% of a mean formation energy) in 6 of them, by at most 0.8 eV. The larger ones among them had had about 50 to 65 starts on PET-MAD, where later ones have 112."], "first_starts_that_became_something_else_on_PET-MAD": {"SiBrI* + I*": 15, "SiI* + Br* + I*": 4, "SiI2* + Br*": 4, "SiBr* + 2 I*": 1}, "formation_energy_eV": {"reaction": "HBr(g) + SiH4(g) + 2 HI(g) → SiBrI2* + 3.5 H2(g)", "rev-vdW-DF2": -3.59, "r²SCAN+rVV10": -3.56, "optB88-vdW": -3.62, "RPBE": -2.22, "range": "1.40 eV, 43% of their mean size (0.06 eV without RPBE)", "signs": "agree"}, "in_rev-vdW-DF2": {"bonded": "Si to 1 Nb; I to 1 Nb and 1 Si", "bonds_to_the_slab_Å": {"Si2–Nb(s)": [2.57], "I3–Si(s)": [3.06], "I3–Nb(s)": [3.1]}, "own_bonds_Å": {"Br1–Si2": 2.29, "Si2–I3": 2.71, "Si2–I4": 2.54}, "bader_charge_e": -0.45, "bader_charges_e": {"Br1": -0.62, "Si2": 0.94, "I3": -0.35, "I4": -0.41}, "work_function_eV": {"clean": 4.98, "with_it": 5.08}, "d_band_centre_of_the_bonded_atoms_when_clean_eV": 0.62, "largest_move_of_a_slab_atom_Å": 0.12, "wavenumbers_cm-1": "19 24 28 49 64 72 77 86 123 213 318 383", "poses_and_their_eV_above_it_on_the_structures_mesh": [["Si to 1 Nb; I to 1 Nb and 1 Si", 0.0], ["Br to 1 Nb; Si to 1 Nb", 0.12]], "structure_Å": "Br1 0.00 0.00 3.23; Si2 -1.62 -0.71 1.79; I3 -3.33 1.39 1.91; I4 -2.81 -2.47 3.19; Nb(s) -1.31 -1.01 -0.74; Nb(s) -2.73 1.91 -1.09; Si(s) -5.21 0.79 -0.43"}, "run_times": ["a search for a fragment's poses with the learned potential PET-MAD (91 atoms): 280 s on 16 vCPUs (AMD EPYC).", "relaxations with a learned potential, and not DFT (91 atoms): 12 s on one shared H100.", "rev-vdW-DF2 relaxation of a slab, 6 runs (87 to 91 atoms): 33 to 336 s each on 16 vCPUs (AMD EPYC, Intel Xeon).", "rev-vdW-DF2 single point on a slab, with a search for lower electronic states, 3 runs (87 to 91 atoms): 16 to 217 s each on 16 vCPUs (AMD EPYC).", "r²SCAN+rVV10 single point on a slab, with a search for lower electronic states, 2 runs (87 to 91 atoms): 89 to 195 s each on 16 vCPUs (AMD EPYC, Intel Xeon).", "optB88-vdW single point on a slab, with a search for lower electronic states, 2 runs (87 to 91 atoms): 48 to 125 s each on 16 vCPUs (AMD EPYC, Intel Xeon).", "RPBE single point on a slab, with a search for lower electronic states, 2 runs (87 to 91 atoms): 24 to 35 s each on 16 vCPUs (AMD EPYC).", "rev-vdW-DF2 force constants of an adsorbate by finite differences in the DFT code (91 atoms): 351 s on 16 vCPUs (AMD EPYC)."]}